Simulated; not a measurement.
{"property": "adsorption energy", "adsorbate": "AcOH", "adsorbate_name": "acetic acid", "adsorbate_formula": "C2H4O2", "surface": "bare monoclinic HfO₂(-111)", "series": ["Adsorption of the carboxylic acids, RCOOH, on bare monoclinic HfO₂(-111), changing the group R", "Adsorption of AcOH on bare oxides, changing the oxide", "Adsorption of AcOH on bare HfO₂, changing its form and face", "Adsorption of AcOH on monoclinic HfO₂(-111), changing how the surface is ended"], "definition": "The energy of the slab with one adsorbate, less those of the relaxed clean slab and the free adsorbate, so that a negative one means binding. It has no zero-point, thermal or spin–orbit term.", "method": "Plane-wave PAW DFT, with a dipole correction and Gaussian smearing of 0.01 eV, extrapolated to none. r²SCAN+rVV10 relaxed the slabs at a cutoff of 570 eV with the Γ point. rev-vdW-DF2, RPBE-D3, HSE06-D3 and ωB97M-V are self-consistent single points on those structures, at 510 eV (570 for ωB97M-V). D3 is the dftd3 library's, with zero damping for RPBE and Becke–Johnson damping for HSE06. The free adsorbate is in a box, at Γ. The DFT code's cutoffs are the middle of a smooth edge, and its single points have its search for lower electronic states. The slab's runs have no spin, and that with the adsorbate was tested for a magnetic state.", "slab": "The slab was cut from the bulk crystal, with 3 trilayers, of which the lowest is held. Its back is bare and relaxed. Its cell has 72 O and 36 Hf, and one adsorbate on one side, which is 0.76 per nm².", "search": "The learned potential PET-MAD with D3 and another learned potential proposed poses from 240 starts and 48 further moves. DFT took a few steps in 12 trials, and went on to relax 6. The search was for the whole molecule, and didn't look for its reactions, whose products may lie much lower. Starts were put in contact, so a barrier may lie between the gas and a structure here.", "known_errors": "Against 25 measured energies of small molecules on bare MgO, TiO₂ and ZnO, r²SCAN+rVV10 passed our check. It missed them by 0.12 eV on average (20% of their mean), always binding too strongly, and changes between like cases by 0.08 eV (23%). The other methods' errors in the energies were 9% in rev-vdW-DF2, 17% in RPBE-D3, 24% in HSE06-D3 and 19% in ωB97M-V. In 76 adsorptions of molecules on silicon and, less often, its oxide and nitride, mostly weak ones, the mean differences from our values corrected to CCSD(T) were 8% (0.05 eV) for r²SCAN+rVV10, 10% for rev-vdW-DF2, 12% for ωB97M-V, 15% for RPBE-D3 and 17% for HSE06-D3. In 70 random cases, two searches that were at least as thorough as this one differed by over 0.05 eV in five (by up to 1.2 eV, or about 50%), and in a sixth only one of them found a minimum with the molecule whole. So a lower structure is missed in a few per cent or more. In 25 cases, 1.3 to 2 times the area moved the energy by 0.02 eV on average (1%), and 0.19 at most. In 27 cases on nine crystalline faces, a slab half as thick again moved it by 0.01 eV on average (1%) and 0.08 at most, but on rutile TiO₂(110) the thickness moved it by up to 0.3 eV (12%).", "adsorption_energy_eV": {"r²SCAN+rVV10": -1.73, "rev-vdW-DF2": -1.38, "RPBE-D3": -0.91, "HSE06-D3": -1.66, "ωB97M-V": -1.8}, "agreement": "The 5 functionals agree on the sign. They span 0.89 eV, or 51% of r²SCAN+rVV10's value.", "lower_product_from_another_start": {"about": "So in r²SCAN+rVV10 the whole adsorbate is at best metastable. The barrier to this wasn't calculated and may be high, and other products may lie lower.", "binding": "It is split into C2H3O2 (bonded to the surface's Hf) and H (bonded to the surface's O). Within the adsorbate 1 O–H bond opened.", "energy_from_the_same_zero_eV": {"r²SCAN+rVV10": -2.98, "rev-vdW-DF2": -2.6, "RPBE-D3": -2.26, "HSE06-D3": -2.88, "ωB97M-V": -3.1}}, "log10_of_the_desorption_rate_per_s": {"about": "Only an estimate, which takes the binding energy for the barrier. Its prefactor of 1e16 per second is assumed, and could be off by two or three powers of ten. Each 0.1 eV of error in the energy is about another, and r²SCAN+rVV10 mostly binds too strongly, so the true rate is probably higher, and may lie outside the range. A reaction may come first.", "150 °C": {"r²SCAN+rVV10": -5, "range_over_the_functionals": [-5, 5]}, "300 °C": {"r²SCAN+rVV10": 1, "range_over_the_functionals": [0, 8]}}, "in_r²SCAN+rVV10": {"geometry": {"about": "A bond here is a distance within 0.4 Å of the sum of two covalent radii, or 0.3 Å with H.", "binding": "2 of its O are each bonded to 1 Hf of the surface; 1 of its C is bonded to 1 O of the surface.", "bonds_to_the_surface": {"adsorbate O (which had bonds to 1 C) to surface Hf (which had bonds to 6 O)": {"ang": [2.1], "bond_index_ICOBI": [0.61]}, "adsorbate O (which had bonds to 1 C and 1 H) to surface Hf (which had bonds to 6 O)": {"ang": [2.26], "bond_index_ICOBI": [0.38]}, "adsorbate C (which had bonds to 1 C and 2 O) to surface O (which had bonds to 2 Hf)": {"ang": [1.4], "bond_index_ICOBI": [0.92]}}, "height_of_its_lowest_O_over_the_outermost_O_ang": 0.61, "its_most_changed_bonds_free_and_adsorbed_ang": {"C–O": [[1.356, 1.554], [1.203, 1.327]], "C–C": [[1.496, 1.507]], "C–H": [[1.085, 1.091], [1.091, 1.089], [1.09, 1.088]]}, "largest_move_in_the_slab_but_for_H_ang": {"O": 0.53}, "shortest_distance_to_its_periodic_images_ang": 8.9}, "parts_of_the_energy_eV": {"straining_the_slab": 1.62, "straining_the_adsorbate": 2.7, "joining_the_two_in_those_shapes": -6.05}, "rVV10's_term_within_the_whole_eV": -0.38, "bader_charges_e": {"net_on_the_adsorbate's_atoms": -0.13, "at_its_closest_bonds_before_and_after": {"adsorbate O (which had bonds to 1 C)": [-1.23, -1.29], "adsorbate O (which had bonds to 1 C and 1 H)": [-1.15, -1.1], "surface Hf (which had bonds to 6 O)": [2.69, 2.74], "adsorbate C (which had bonds to 1 C and 2 O)": [1.64, 1.56]}}, "dipole_of_the_free_adsorbate_debye": 1.77, "shift_of_the_vacuum_level_on_adsorption_eV": -0.33, "structure": {"about": "In Å, from the slab's nearest atom, with z along the outward normal.", "cell_ang": [[11.87, 0.0, 0.0], [-4.945, 11.033, 0.0], [0.0, 0.0, 30.0]], "adsorbate": ["C 0.74 0.31 2.27", "C 0.26 0.95 1.00", "O 0.98 2.00 0.62", "O -1.23 1.33 1.20", "H 0.82 1.06 3.06", "H 1.73 -0.12 2.08", "H 0.06 -0.48 2.58", "H -1.31 2.24 1.50"], "nearest_atoms_of_the_slab": ["O 0.00 0.00 0.00", "Hf 1.37 2.85 -1.26", "Hf -1.85 0.80 -0.91", "O -2.93 2.69 -0.44", "O -0.65 2.34 -1.43", "O 3.44 2.50 -0.64", "O 2.72 -1.07 -0.46", "O 1.86 0.92 -1.95", "O 0.27 4.66 -0.98", "Hf 0.94 -1.03 -1.57", "Hf -1.73 4.17 -1.23", "O -2.96 -1.13 -0.51", "Hf 3.92 0.50 -1.16", "O -0.87 -0.23 -2.41"]}}, "orbital_levels_from_the_vacuum_eV": {"about": "A thin slab's edges differ from a thick crystal's, and may be those of either face. An empty level within 1.2 eV of the vacuum is left out.", "r²SCAN+rVV10": {"clean_slab_over_the_whole_zone": {"highest_filled": -6.84, "lowest_empty": -2.36}, "free_adsorbate": {"highest_filled": -6.82}, "clean_slab_on_the_mesh": {"highest_filled": -6.86, "lowest_empty": -2.3}, "with_the_adsorbate_on_the_mesh": {"highest_filled": -6.54, "lowest_empty": -1.99, "shares_of_those_on_the_adsorbate": [0.0, 0.0]}}, "HSE06": {"clean_slab_over_the_whole_zone": {"highest_filled": -7.52, "lowest_empty": -1.91}, "free_adsorbate": {"highest_filled": -7.8}, "with_the_adsorbate_on_the_mesh": {"highest_filled": -7.23, "lowest_empty": -1.56, "shares_of_those_on_the_adsorbate": [0.0, 0.02]}}}, "runs_below": "They are those on the slab with its adsorbate, and any that ran out of memory. The references' had like inputs, and are left out with their warnings. The first steps were stopped after six on purpose, which the DFT code can call a failure.", "run_times": ["relaxations with a learned potential, and not DFT (116 atoms): 20 s on one shared H100.", "search for poses with the learned potential PET-MAD-S 1.6.0 and D3 (116 atoms): 1,133 s on 16 vCPUs (AMD EPYC).", "r²SCAN+rVV10 first steps from several poses in the DFT code, 4 runs (116 atoms): 301 to 687 s each on 8 vCPUs (AMD EPYC).", "r²SCAN+rVV10 relaxation, 6 runs (116 atoms): 139 to 704 s each on 8 vCPUs (AMD EPYC).", "run in the DFT code that needed more memory, 3 runs: 260 to 299 s each on 8 vCPUs (AMD EPYC).", "r²SCAN+rVV10 single point, 3 runs (116 atoms): 200 to 270 s each on 16 vCPUs (AMD EPYC).", "rev-vdW-DF2 and RPBE single points, 2 runs (116 atoms): 81 to 83 s each on 8 vCPUs (AMD EPYC).", "HSE06 single point, 2 runs (116 atoms): 20 to 22 s each on one H200.", "ωB97M-V single point, 2 runs (116 atoms): 38 to 43 s each on one H200."]}